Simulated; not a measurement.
{"formula": "YbPt2B", "space_group": "P6_222", "property": "electric field gradients and quadrupole couplings", "method": {"name": "r²SCAN", "program": "dft", "known_error": "These runs use the DFT code's usual PAW data, as the ground state did."}, "notes": ["The gradients are for atoms at rest. Vzz is the tensor's principal value of largest size. A coupling is the size of eQVzz/h, for the isotope's tabulated quadrupole moment Q (Stone, IAEA, INDC(NDS)-0833, 2021).", "Spin–orbit coupling is left out, which can move the gradients at and beside Yb and Pt. In our tests it moved some heavy elements' by next to nothing, and Bi's in Bi₂Se₃ by over half.", "We haven't compared a gradient at Pt with measurement, so the known error doesn't cover it.", "The gradients are those of the magnetic state, whose order, uneven filling of the orbitals or slight distortion can give a site a gradient or an asymmetry that the structure's symmetry forbids. Where it makes a site's atoms differ, the largest is given. An NQR line leaves out the hyperfine field of that order, which would split it.", "The remaining notes are on the crystal's structure and ground state.", "r²SCAN binds trivalent Yb too weakly, by about 0.6 eV for each Yb atom beyond its usual error, and divalent YbCl₂ by 0.4, in our tests against measurement. It also puts Yb's filled 4f levels too high, which narrows the gap of a compound of divalent Yb or closes it.", "r²SCAN can give a metal moments that are too large, or that the real one lacks, and can choose the wrong order."], "caution": "Some of these results are doubtful; see the notes after them.", "structure": {"cell": {"a": 5.378, "c": 7.694}, "sites": [["Yb", "3c", 0.5, 0, 0], ["Pt", "6i", 0.1482, 0.2964, 0], ["B", "3d", 0.5, 0, 0.5]], "relaxed_in": "r²SCAN", "starting_structure": "a calculated one from the Materials Project"}, "values": {"sites": {"Yb": {"Vzz_1e21_V_per_m2": null}, "Pt": {"Vzz_1e21_V_per_m2": 23.1, "asymmetry": 0.3, "Vzz_axis": "at 78° to its shortest bond (to B)"}, "B": {"Vzz_1e21_V_per_m2": 0.93, "asymmetry": 0.69, "isotope": "11B", "quadrupole_coupling_size_MHz": 0.911, "highest_NQR_line_MHz": 0.49}}}, "ground_state": {"method": "r²SCAN", "program": "dft", "energy_above_hull_meV_per_atom": 0, "magnetic_order": "ferrimagnetic", "kind_of_order_is_decided_in_this_method": false}, "notes_on_the_results": {"notes": ["In 10²¹ V/m², Vzz comes out as −7.39 (asymmetry 0.09) at Yb. That isn't given as a value, since the f shell may be partly filled, and this calculation can't be relied on for which of its orbitals are filled.", "The gradient at Pt is what is left of large parts that cancel.", "At B, a coarser mesh of k-points may change the gradient by up to a quarter, or by 0.04 × 10²¹ V/m² where it is small.", "The remaining notes are on the crystal's structure and ground state.", "The magnetic order is undecided, since the lowest states are too close to rank with confidence."]}, "run_times": {"this_property": ["r²SCAN single point with electric field gradients, 2 runs (12 atoms, 1,296 k-points, spin-polarised): 3.9 to 5.0 min each on 16 vCPUs (Intel Xeon).", "r²SCAN single point with electric field gradients on a coarser k-mesh as a check, 3 runs (12 atoms, 567 k-points, spin-polarised): 5.2 to 9.4 min each on 4 vCPUs (Intel Xeon), summing to 23 min.", "r²SCAN search for the lowest filling of the orbitals with electric field gradients on a coarser k-mesh as a check (12 atoms, 567 k-points, spin-polarised): 17 min on 4 vCPUs (Intel Xeon).", "Together these used 5.1 vCPU-hours."]}}